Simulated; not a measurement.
{"formula": "CaAu4Si2", "space_group": "Cmmm", "property": "surface energy and work function", "of": {"face": "(0 1 0)", "termination": "2 Au, with Si at 1.13 Å beneath it as cut"}, "method": {"name": "r²SCAN on a slab", "program": "dft", "known_error": "In our r²SCAN tests, work functions were 0.2 eV too low on average and up to 0.7 (37 faces of 16 crystals), and five elements' mean surface energies within 21% of measurement; compounds' are untested."}, "notes": ["The surface stress is rough: in our test on one face of a metal, it went from 0.8 to 1.9 N/m with the mesh and the thickness.", "The cut breaks 41.3 Au–Au (2.99 to 3.06 Å) bonds per nm², for the two new faces together.", "The slab is bare and stoichiometric. A learned potential (PET-OMat) chose its cut and starting positions, from which r²SCAN relaxed it. A reconstruction may have been missed, and no other thickness was tried.", "The values leave out spin–orbit coupling."], "structure": {"cell": {"a": 4.378, "b": 13.425, "c": 4.427}, "sites": [["Ca", "2a", 0, 0, 0], ["Au", "4i", 0, 0.3294, 0], ["Au", "4j", 0, 0.174, 0.5], ["Si", "4j", 0, 0.4118, 0.5]], "relaxed_in": "r²SCAN", "starting_structure": "a calculated one, made by putting other elements into a structure from the Materials Project or the Crystallography Open Database and relaxing it with the learned potential PET-OMat", "slab": {"atoms": 42, "thickness_A": 20.1, "surface_cell": {"a": 4.43, "b": 8.76, "gamma": 90.0}}}, "values": {"surface_energy_J_per_m2": 0.74, "work_function_eV": 4.23, "tensile_surface_stress_averaged_over_directions_N_per_m": -1.8, "outer_atoms_move_out_from_slab_middle_A": {"Au": -0.18}}, "ground_state": {"method": "r²SCAN", "program": "dft", "energy_above_hull_meV_per_atom": 0, "magnetic_order": "none"}, "notes_on_the_results": {"notes": ["Relaxing doubles the face's cell."]}, "run_times": {"this_property": ["The learned potential PET-OMat, first guess at the structure, which DFT may not use (7 atoms): 10 s on 4 vCPUs (AMD EPYC).", "The learned potential PET-OMat, screening and relaxations of candidate slabs, 3 runs (at most 112 atoms): from 54 s (1 face) to 7.3 min (13 faces) on 16 vCPUs (AMD EPYC), summing to 9.4 min.", "r²SCAN relaxation in a fixed cell, 5 runs (cell with vacuum): from 47 s (42 atoms, 45 k-points, 5 steps) to 2.5 min (56 atoms, 27 k-points, 5 steps) on 16 vCPUs, summing to 6.7 min.", "r²SCAN single point, 10 runs: from 15 s (14 atoms, 975 k-points) to 2.8 min (56 atoms, 65 k-points, cell with vacuum) on 16 vCPUs, summing to 9.1 min.", "Together these used 6.7 vCPU-hours.", "These runs were for 5 cuts of its faces together."]}}